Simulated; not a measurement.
{"formula": "C11H18N2O3S2", "space_group": "P-1", "property": "refractive index and optical absorption", "method": {"name": "r²SCAN+rVV10 by independent particles, moved to HSE06's gap, without excitons, local fields, phonons or spin–orbit coupling", "program": "dft", "known_error": "In our tests on three crystals of molecules or rare-gas atoms the refractive index was 6 to 9% too high, partly because their relaxed cells are denser than the measured ones."}, "notes": ["Local fields, which are strong in a molecule or a molecular ion, would lower the index most along its bonds, and can halve the birefringence, though they hardly changed a carbonate's.", "The onsets rest on HSE06's gap, which is too narrow in such crystals, and leave out excitons, which lower a real edge and so take back much of that error, or reverse it. In our two tests, that gap lay 0.3 and 0.4 eV above the measured edge of absorption.", "Coordinates of k are in the reciprocal axes of the conventional cell.", "The remaining notes are on the crystal's structure and ground state.", "In a crystal of molecules, the gap in r²SCAN+rVV10 was typically 35 to 45% narrower than by G₀W₀ in our tests."], "values": {"refractive_index_at_long_wavelengths": 1.72, "electronic_permittivity": 2.97, "refractive_index_at_589_nm": 1.76, "refractive_index_at_589_nm_by_polarisation": {"at 49° from c": 1.61, "at 42° from c": 1.77, "at 24° from a": 1.88}, "birefringence_at_long_wavelengths": 0.234, "birefringence_at_589_nm": 0.265, "abbe_number": 30, "onset_of_direct_absorption_at_1_per_μm_eV": 4.14, "onset_above_band_gap_eV": 0.02, "onset_of_direct_absorption_at_10_per_μm_eV": 4.53, "direct_absorption_at_589_nm_per_μm": 0, "efficiency_of_an_ideal_solar_cell_0.5_μm_thick_by_direct_absorption_percent": 0.0}, "structure": {"cell": {"a": 7.904, "b": 8.159, "c": 11.186, "alpha": 88.56, "beta": 71.46, "gamma": 73.28}, "sites": [["C", "2i", 0.0485, 0.395, 0.3224], ["C", "2i", 0.0672, 0.3271, 0.1926], ["C", "2i", 0.1018, 0.579, 0.8479], ["C", "2i", 0.1539, 0.8968, 0.5974], ["C", "2i", 0.2253, 0.1574, 0.5748], ["C", "2i", 0.237, 0.7023, 0.5738], ["C", "2i", 0.2662, 0.6516, 0.7958], ["C", "2i", 0.3331, 0.1918, 0.9601], ["C", "2i", 0.3622, 0.623, 0.6535], ["C", "2i", 0.3644, 0.7445, 0.1283], ["C", "2i", 0.4548, 0.9412, 0.2438], ["H", "2i", 0.08, 0.19, 0.1921], ["H", "2i", 0.058, 0.5964, 0.9505], ["H", "2i", 0.1095, 0.5625, 0.4937], ["H", "2i", 0.1421, 0.4409, 0.8226], ["H", "2i", 0.1418, 0.1992, 0.5127], ["H", "2i", 0.1421, 0.2059, 0.672], ["H", "2i", 0.2194, 0.789, 0.8248], ["H", "2i", 0.2254, 0.8352, 0.1667], ["H", "2i", 0.3259, 0.6826, 0.4747], ["H", "2i", 0.3515, 0.1968, 0.5434], ["H", "2i", 0.3835, 0.7039, 0.0318], ["H", "2i", 0.3268, 0.9274, 0.311], ["H", "2i", 0.3706, 0.593, 0.8413], ["H", "2i", 0.4151, 0.4852, 0.6258], ["H", "2i", 0.3732, 0.6334, 0.1853], ["H", "2i", 0.4337, 0.0751, 0.2208], ["H", "2i", 0.4317, 0.0931, 0.7164], ["H", "2i", 0.4825, 0.673, 0.6273], ["O", "2i", 0.0105, 0.0262, 0.3653], ["O", "2i", 0.1594, 0.4668, 0.3383], ["O", "2i", 0.2897, 0.972, 0.5665], ["N", "2i", 0.0974, 0.6175, 0.579], ["N", "2i", 0.4979, 0.1702, 0.8691], ["S", "2i", 0.1829, 0.0867, 0.9534], ["S", "2i", 0.2888, 0.3442, 0.0856]], "relaxed_in": "r²SCAN+rVV10", "starting_structure": "a measured one from the Crystallography Open Database"}, "ground_state": {"method": "r²SCAN+rVV10", "program": "dft", "energy_above_hull_meV_per_atom": 167, "magnetic_order": "none"}, "notes_on_the_results": {"notes": ["Every transition is moved up by 0.86 eV, which makes the least direct gap 4.13 eV, as in HSE06. That is also its band gap, to within 0.02 eV.", "The transition across r²SCAN+rVV10's least direct gap, at the zone-boundary point k = (0, 0.5, −0.5), is weak: its Kane energy 2|p|²/m is 0.14 eV, as a mean over polarisations. The first transition at that point whose mean Kane energy is 1 eV or more lies 0.39 eV higher.", "Some polarisation reaches 1 per μm at 4.13 eV, and at 5.04 eV all of them do, a spread of 0.91 eV. The first polarisation lies at 11° from a and the last at 43° from b, 75° apart. In between, the strongest absorption falls back to 1.3 per μm, at 4.39 eV.", "Up to 11 eV, the mean ε₂, smoothed by 0.1 eV, has 5 peaks, of which the lowest in energy and the most prominent are 1.2 at 4.7 eV, 2.2 at 5.2 eV, 1.4 at 7.0 eV and 2.0 at 8.4 eV.", "The remaining notes are on the crystal's structure and ground state.", "Its volume ends 5% smaller than in the measured structure from which it began. The calculation leaves out thermal and zero-point expansion."]}, "run_times": {"this_property": ["HSE06 single point with band energies (72 atoms, 12 k-points, bands at 6 k-points): 48 s on 32 vCPUs (Intel Xeon).", "r²SCAN+rVV10 single point with independent-particle optics (72 atoms, 32 k-points, 16-point k-mesh for the optics, 267 bands, k·p interpolation between the k-points): 2.8 min on 16 vCPUs (Intel Xeon).", "r²SCAN+rVV10 single point with independent-particle optics (72 atoms, 32 k-points, 1 k-point for the optics, 98 empty bands): 54 s on 16 vCPUs (Intel Xeon).", "Together these used 85 vCPU-minutes."]}}